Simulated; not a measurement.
{"material": "amorphous SiO₂/largely crystalline HfO₂ with an oxide layer of 50% Ba and 50% Te", "family": "dipole layers between amorphous silica and largely crystalline hafnia", "design": {"dopant": "Te", "codopant": "Ba", "share": 50}, "added_cations_1e14_per_cm2": {"Ba": 3.63, "Te": 3.63}, "method": "Learned potentials made this structure. NEP89 quenched the two films, and PET-MAD relaxed them, and then, with every mass set to 25 u, melted the middle of the stack at 5000 K, held it at 3200 K for 4.5 ps, cooled it to 1400 K in 9 ps and then to 100 K, and relaxed it. r²SCAN at 500 eV (PAW, Γ point, dipole correction) then relaxed it for up to 12 steps, towards 0.12 eV/Å. Atoms tagged 0 stayed where the potentials put them, and those tagged 2 moved as one body. The undoped stacks' and crystalline oxides' values were calculated beforehand in the DFT code, with the same PAW files. A threshold shift is the vacuum step of a blank, which is the same stack with a layer of HfO₂, less this stack's.", "check_against_measurements": "This method missed its check: for six elements, differences between mean shifts were 0.32 V off, where 0.25 was allowed and predicting no change gives 0.44. That supports a large change's direction, and not its size. The other quantities are unchecked. No measured shift was compared for Ba. No measured shift was compared for Te.", "limits": "There is no silicon channel, gate metal or fixed charge, and the layer was put at the interface by hand. The potentials have no explicit long-range electrostatics. PET-MAD's energies favour large dipoles more than r²SCAN's do, so it probably exaggerates differences between layers. The slab's free faces can set its gap. The melt's height is fixed by an assumed volume for each oxide, which the added thickness mostly repeats.", "note": "This is one small glass. Its step scatters from glass to glass by 0.6 to 1.2 V, depending on the layer, so only the mean of many is a prediction. A state's shares are as the DFT code divides it among the atoms, and another division would give other shares.", "zero_of_the_shifts": "The blank only adds HfO₂ to HfO₂, which should shift nothing, yet its vacuum step lies 0.26 ± 0.05 V from that of the stack with no layer, for an unknown cause. So the zero of these shifts is unsure by about that much, and those from the blank were mostly more negative than the measured ones.", "threshold_shift_of_all_cells_V": {"mean": -1.042, "standard_error": 0.08, "cells": 127, "mean_from_the_stack_with_no_layer": -0.766}, "r2SCAN": {"vacuum_step_hafnia_less_silica_eV": 0.044, "slab_gap_eV": 2.955, "highest_filled_state_shares": {"O": 0.92, "Si": 0.0, "Hf": 0.08, "Ba": 0.0, "Te": 0.0}, "lowest_empty_state_shares": {"O": 0.51, "Si": 0.05, "Hf": 0.02, "Ba": 0.02, "Te": 0.4}, "threshold_shift_V": -1.905, "largest_force_left_eV_per_angstrom": 0.652, "dopants": {"Ba": {"effective_coordination_number": 5.34, "oxygen_bond_angstrom": 2.73, "share_of_its_oxygens_on_Si": 0.52, "share_of_its_oxygens_on_Hf": 0.38}, "Te": {"effective_coordination_number": 3.12, "oxygen_bond_angstrom": 1.929, "share_of_its_oxygens_on_Si": 0.31, "share_of_its_oxygens_on_Hf": 0.54}}, "Si_O_Si_bridges": 43, "oxygens_on_one_Si": 10, "O_O_bonds": 0}, "structure_from_the_learned_potentials": {"cell_angstrom": [10.5, 10.5, 30.0], "elements": "O O O O Si O Si O O O O O Si O O Si Si Si O Si Si O O O Si O Si O O Si O O O Si O O O O O Si Si O O Si O O O O O Si Si O O O O O O Si Si O Si O O O Si Si O O Si O O Si O Hf Hf O O O O O O O O O O O O Hf O O Hf Hf O O O Hf Hf O O Hf O Hf Hf O Hf Hf Hf Hf O O Hf O Hf O O O O O O O O O O Hf O O O O Hf Hf Hf Hf O O O O Hf O Hf O O Hf O O Ba O Te O Ba O Te O Te O O O Te Ba O O O O O Ba", "tags": "01001111001000010100011011110001001000001110110010001011111100011010110121211222221112211222122211121112112111222212111121112122211212222221211111111111111111111111", "positions_angstrom": [[7.958, 3.794, 7.715], [6.138, 8.726, 10.192], [5.118, 6.359, 5.415], [9.864, 5.05, 6.164], [2.897, 9.697, 9.609], [0.766, 2.823, 9.829], [3.228, 4.548, 11.023], [6.896, 10.278, 12.276], [9.252, 0.925, 7.867], [0.346, 1.408, 5.734], [4.518, 2.031, 15.216], [6.62, 9.999, 7.729], [1.799, 3.466, 8.678], [5.679, 4.941, 7.504], [5.818, 0.955, 5.556], [1.832, 7.401, 11.189], [1.825, 1.175, 6.411], [6.074, 8.91, 11.829], [1.164, 7.209, 6.622], [4.845, 2.131, 6.107], [5.746, 4.946, 5.871], [6.516, 3.724, 9.76], [4.751, 9.087, 12.692], [1.703, 10.051, 6.417], [0.951, 1.326, 10.425], [7.512, 5.28, 15.488], [7.965, 6.511, 11.952], [7.393, 4.971, 11.996], [5.318, 7.782, 7.745], [0.31, 5.913, 7.196], [3.46, 8.271, 6.07], [4.825, 4.563, 11.505], [8.858, 8.914, 8.896], [5.643, 9.071, 8.678], [2.733, 8.749, 10.909], [2.117, 8.838, 8.495], [7.311, 4.863, 5.406], [4.976, 3.59, 5.355], [1.847, 2.175, 7.699], [2.095, 8.552, 6.897], [9.544, 7.519, 9.496], [1.644, 7.32, 12.791], [7.856, 0.775, 10.094], [9.296, 1.217, 6.237], [9.269, 6.677, 12.958], [3.138, 3.843, 9.516], [4.357, 10.012, 8.996], [9.771, 6.56, 8.222], [8.438, 6.806, 10.44], [6.4, 3.652, 8.188], [5.002, 7.804, 6.145], [8.697, 2.614, 5.661], [0.413, 7.591, 10.383], [8.28, 0.032, 5.688], [10.369, 0.207, 10.017], [6.559, 2.421, 11.915], [2.701, 6.095, 10.733], [9.002, 0.036, 9.173], [7.543, 1.121, 11.652], [2.833, 3.65, 16.593], [6.719, 10.214, 6.092], [3.318, 1.574, 5.833], [5.481, 2.404, 7.617], [0.894, 1.331, 12.047], [10.255, 0.852, 13.169], [8.514, 4.124, 6.219], [2.392, 0.677, 10.045], [6.064, 8.851, 5.467], [6.302, 3.946, 11.318], [6.85, 7.585, 12.391], [1.253, 4.799, 7.929], [6.292, 6.059, 16.176], [6.214, 2.375, 22.821], [8.892, 9.336, 20.479], [7.678, 2.373, 24.214], [10.176, 7.605, 20.94], [0.286, 4.913, 16.095], [0.96, 5.876, 22.825], [0.961, 9.38, 22.821], [0.963, 2.378, 22.831], [8.936, 9.388, 22.624], [3.725, 7.629, 24.58], [7.595, 10.224, 19.293], [7.255, 5.277, 19.476], [10.249, 9.285, 18.898], [6.531, 4.121, 24.643], [3.688, 9.39, 22.625], [0.934, 0.384, 19.424], [2.391, 9.473, 18.766], [3.723, 4.127, 24.591], [5.101, 7.624, 23.115], [7.683, 5.872, 24.213], [4.661, 5.887, 19.021], [1.286, 7.628, 24.633], [8.939, 2.376, 22.632], [5.095, 0.626, 23.113], [3.29, 1.845, 17.138], [2.429, 0.101, 16.255], [6.9, 2.494, 18.832], [10.345, 0.628, 23.116], [4.915, 0.64, 20.879], [1.989, 5.394, 16.749], [3.645, 9.273, 20.53], [6.536, 7.623, 24.639], [3.257, 5.823, 20.505], [5.944, 0.738, 19.108], [7.683, 9.377, 24.21], [3.231, 2.46, 20.648], [10.102, 0.49, 20.909], [2.37, 0.557, 20.774], [2.433, 5.876, 24.21], [6.21, 9.375, 22.825], [2.432, 2.377, 24.219], [8.97, 4.127, 24.587], [2.27, 4.101, 20.734], [1.279, 0.625, 24.642], [9.857, 6.231, 18.738], [7.64, 7.694, 20.488], [2.055, 5.87, 18.734], [9.964, 4.298, 20.991], [8.97, 0.625, 24.588], [4.812, 7.535, 21.028], [4.959, 0.554, 17.375], [8.96, 5.843, 20.512], [6.528, 0.626, 24.639], [1.631, 1.878, 18.4], [3.721, 0.628, 24.587], [1.282, 4.129, 24.645], [10.348, 7.628, 23.111], [5.721, 4.066, 19.095], [6.085, 7.363, 19.326], [10.347, 4.125, 23.119], [2.303, 7.65, 20.575], [8.938, 5.878, 22.627], [8.975, 7.629, 24.581], [3.69, 5.873, 22.627], [2.432, 9.38, 24.209], [3.688, 2.38, 22.633], [5.095, 4.122, 23.118], [6.553, 7.138, 17.341], [6.212, 5.871, 22.828], [0.818, 7.497, 19.092], [8.479, 8.704, 14.888], [4.865, 4.011, 20.927], [0.489, 4.181, 13.646], [5.093, 9.12, 19.115], [3.075, 8.932, 16.902], [0.242, 1.578, 14.466], [3.039, 0.525, 13.47], [8.859, 1.418, 12.541], [3.705, 7.055, 13.843], [7.257, 2.226, 15.718], [10.027, 8.078, 14.169], [2.675, 5.906, 14.91], [10.35, 9.686, 13.104], [1.566, 7.75, 16.96], [5.937, 3.37, 15.138], [8.974, 3.895, 17.459], [5.579, 4.546, 16.822], [5.249, 6.808, 15.153], [2.433, 3.817, 12.169], [3.207, 8.642, 14.787], [4.231, 2.518, 18.869], [6.436, 10.004, 15.46]]}, "structure_after_r2SCAN": {"cell_angstrom": [10.5, 10.5, 30.0], "elements": "O O O O Si O Si O O O O O Si O O Si Si Si O Si Si O O O Si O Si O O Si O O O Si O O O O O Si Si O O Si O O O O O Si Si O O O O O O Si Si O Si O O O Si Si O O Si O O Si O Hf Hf O O O O O O O O O O O O Hf O O Hf Hf O O O Hf Hf O O Hf O Hf Hf O Hf Hf Hf Hf O O Hf O Hf O O O O O O O O O O Hf O O O O Hf Hf Hf Hf O O O O Hf O Hf O O Hf O O Ba O Te O Ba O Te O Te O O O Te Ba O O O O O Ba", "tags": "01001111001000010100011011110001001000001110110010001011111100011010110121211222221112211222122211121112112111222212111121112122211212222221211111111111111111111111", "positions_angstrom": [[7.958, 3.794, 7.715], [6.144, 8.663, 10.161], [5.118, 6.359, 5.415], [9.864, 5.05, 6.164], [2.884, 9.737, 9.592], [0.772, 2.818, 9.846], [3.203, 4.657, 10.943], [6.85, 10.21, 12.217], [9.252, 0.925, 7.867], [0.346, 1.408, 5.734], [3.566, 1.2, 15.212], [6.62, 9.999, 7.729], [1.799, 3.466, 8.678], [5.679, 4.941, 7.504], [5.818, 0.955, 5.556], [1.834, 7.41, 11.124], [1.825, 1.175, 6.411], [6.073, 8.825, 11.808], [1.164, 7.209, 6.622], [4.845, 2.131, 6.107], [5.746, 4.946, 5.871], [6.506, 3.71, 9.751], [4.73, 8.859, 12.622], [1.703, 10.051, 6.417], [0.935, 1.323, 10.475], [6.999, 4.152, 15.778], [7.955, 6.429, 11.926], [7.363, 4.906, 11.959], [5.318, 7.782, 7.745], [0.31, 5.913, 7.196], [3.46, 8.271, 6.07], [4.776, 4.522, 11.464], [8.858, 8.914, 8.896], [5.643, 9.071, 8.678], [2.655, 8.831, 10.909], [2.117, 8.838, 8.495], [7.311, 4.863, 5.406], [4.976, 3.59, 5.355], [1.847, 2.175, 7.699], [2.095, 8.552, 6.897], [9.527, 7.513, 9.492], [1.622, 7.31, 12.718], [7.825, 0.756, 10.066], [9.296, 1.217, 6.237], [9.223, 6.538, 12.973], [3.141, 3.863, 9.483], [4.357, 10.012, 8.996], [9.771, 6.56, 8.222], [8.45, 6.761, 10.43], [6.4, 3.652, 8.188], [5.002, 7.804, 6.145], [8.697, 2.614, 5.661], [0.409, 7.591, 10.342], [8.28, 0.032, 5.688], [10.358, 0.214, 10.021], [6.491, 2.362, 11.868], [2.793, 6.222, 10.552], [8.993, 0.036, 9.176], [7.469, 1.066, 11.629], [1.911, 2.815, 16.539], [6.719, 10.214, 6.092], [3.318, 1.574, 5.833], [5.481, 2.404, 7.617], [0.832, 1.264, 12.105], [10.125, 0.707, 13.162], [8.514, 4.124, 6.219], [2.371, 0.71, 10.025], [6.064, 8.851, 5.467], [6.248, 3.89, 11.311], [6.894, 7.534, 12.382], [1.253, 4.799, 7.929], [5.671, 4.922, 16.161], [5.036, 1.348, 22.638], [7.742, 8.319, 20.269], [6.5, 1.345, 24.031], [9.017, 6.599, 20.726], [-0.38, 4.313, 15.847], [-0.217, 4.848, 22.641], [-0.217, 8.352, 22.638], [-0.214, 1.351, 22.648], [7.758, 8.361, 22.44], [2.547, 6.602, 24.397], [6.435, 9.141, 19.0], [6.022, 4.306, 19.408], [9.158, 8.304, 18.697], [5.353, 3.094, 24.46], [2.51, 8.362, 22.442], [-0.239, -0.555, 19.225], [1.39, 8.739, 18.593], [2.545, 3.1, 24.408], [3.923, 6.596, 22.931], [6.505, 4.845, 24.03], [3.464, 4.846, 18.76], [0.108, 6.601, 24.45], [7.761, 1.349, 22.449], [3.917, -0.402, 22.93], [2.069, 0.931, 16.9], [1.385, -0.973, 15.952], [5.733, 1.415, 18.744], [9.167, -0.399, 22.933], [3.763, -0.394, 20.689], [1.275, 4.663, 16.644], [2.486, 8.282, 20.376], [5.358, 6.596, 24.456], [2.1, 4.812, 20.309], [4.76, -0.319, 18.915], [6.505, 8.35, 24.027], [2.121, 1.471, 20.485], [8.905, -0.525, 20.701], [1.169, -0.362, 20.602], [1.255, 4.848, 24.027], [5.032, 8.347, 22.641], [1.254, 1.349, 24.035], [7.793, 3.1, 24.404], [1.122, 3.081, 20.539], [0.101, -0.402, 24.459], [8.643, 5.236, 18.538], [6.467, 6.7, 20.363], [0.832, 4.81, 18.598], [8.789, 3.273, 20.762], [7.792, -0.402, 24.405], [3.625, 6.47, 20.841], [3.674, -0.588, 17.195], [7.785, 4.823, 20.339], [5.35, -0.402, 24.456], [0.293, 0.882, 18.0], [2.543, -0.399, 24.404], [0.104, 3.102, 24.462], [9.17, 6.601, 22.928], [4.619, 3.01, 18.899], [4.948, 6.284, 19.199], [9.169, 3.098, 22.936], [1.153, 6.688, 20.281], [7.76, 4.851, 22.444], [7.797, 6.602, 24.397], [2.512, 4.846, 22.444], [1.254, 8.353, 24.025], [2.51, 1.353, 22.449], [3.917, 3.094, 22.935], [5.582, 6.152, 17.215], [5.034, 4.844, 22.645], [-0.378, 6.468, 18.856], [8.344, 8.454, 14.947], [3.712, 2.994, 20.723], [0.144, 3.898, 13.404], [3.956, 8.064, 18.981], [2.251, 8.124, 16.93], [0.022, 1.307, 14.546], [2.664, -0.549, 13.422], [8.806, 1.401, 12.482], [3.403, 6.227, 13.818], [6.307, 1.015, 15.804], [9.908, 7.974, 14.185], [2.118, 5.342, 14.858], [10.116, 9.552, 13.017], [0.7, 6.873, 16.891], [5.136, 2.245, 15.139], [8.602, 2.813, 17.295], [4.765, 3.51, 16.712], [4.928, 5.429, 14.789], [2.271, 4.134, 12.087], [3.446, 7.802, 14.878], [3.06, 1.443, 18.644], [5.958, 8.765, 15.687]]}, "run_times": ["melt and quench of 2 cells with the learned potential PET-MAD, 64 runs (164 atoms): 2,436 to 5,922 s each on 4 vCPUs (AMD EPYC, Intel Xeon).", "r²SCAN relaxation, 127 runs (164 atoms): 134 to 1,048 s each on 16 vCPUs (AMD EPYC, Intel Xeon).", "HSE06 single point, 4 runs (164 atoms): 400 to 877 s each on 16 vCPUs (AMD EPYC, Intel Xeon)."]}